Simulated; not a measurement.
{"formula": "Ag7NbS6", "space_group": "P1", "property": "effective masses", "method": {"name": "r²SCAN without spin–orbit coupling or phonons, as the bare bands' conductivity masses, averaged over each edge's carriers at 300 K", "program": "The DFT code and BoltzTraP2 26.3.1", "known_error": "In our tests against HSE06 with spin–orbit coupling, r²SCAN's mean masses were 8% off for the electrons of 12 semiconductors and 13% off for the holes of nine, which were mostly too light."}, "notes": ["A carrier's mass is the harmonic mean over directions.", "The distance to the next band is the least at one k-point, among the states within 0.1 eV of the edge.", "The remaining notes are on the crystal's structure and ground state.", "r²SCAN puts Cu's and Ag's filled d levels too high, so such a compound's gap is typically 0.6 to 1.1 eV too narrow, and can close."], "values": {"electron_mass_mₑ": 0.28, "electron_masses_by_direction_mₑ": {"at 10° from [101]": 0.23, "at 23° from the normal to the ac plane": 0.27, "at 21° from [10−1]": 0.35}, "electron_density_of_states_mass_mₑ": 0.26, "effective_density_of_conduction_states_at_300_K_per_cm3": 3.4e+18, "conduction_bottom_at": "Γ", "distance_to_the_next_conduction_band_eV": 0.37, "hole_mass_mₑ": 0.86, "hole_masses_by_direction_mₑ": {"at 15° from the normal to the bc plane": 0.37, "at 11° from c": 1.7, "at 12° from the normal to the ac plane": 4.9}, "hole_density_of_states_mass_mₑ": 1.5, "effective_density_of_valence_states_at_300_K_per_cm3": 4.6e+19, "valence_top_at": "Γ", "distance_to_the_next_valence_band_eV": 0.25}, "structure": {"cell": {"a": 7.282, "b": 7.412, "c": 7.423, "alpha": 115.79, "beta": 118.73, "gamma": 93.5}, "sites": [["Ag", "1a", 0, 0, 0], ["Ag", "1a", 0.0437, 0.6694, 0.1599], ["Ag", "1a", 0.3225, 0.4971, 0.6529], ["Ag", "1a", 0.528, 0.8174, 0.5908], ["Ag", "1a", 0.6766, 0.1045, 0.1155], ["Ag", "1a", 0.7653, 0.552, 0.3891], ["Ag", "1a", 0.9189, 0.344, 0.6737], ["Nb", "1a", 0.2186, 0.0875, 0.6916], ["S", "1a", -0.0025, 0.3704, 0.2298], ["S", "1a", 0.2823, 0.8986, 0.8816], ["S", "1a", 0.357, 0.04, 0.4554], ["S", "1a", 0.3487, 0.4455, 0.9808], ["S", "1a", 0.7276, 0.6081, 0.7391], ["S", "1a", 0.8357, 0.952, 0.4205]], "relaxed_in": "r²SCAN", "starting_structure": "a calculated one from the Alexandria database"}, "ground_state": {"method": "r²SCAN", "program": "dft", "energy_above_hull_meV_per_atom": 36, "magnetic_order": "none"}, "run_times": {"this_property": ["r²SCAN single point with band energies, 5 runs (14 atoms, 100 k-points): from 24 s (bands at 106 k-points) to 43 s (bands at 320 k-points) on 16 vCPUs (AMD EPYC), summing to 2.9 min.", "BoltzTraP2, band interpolation and Boltzmann transport (14 atoms, 6 bands, 632 irreducible k-points): 11 s on 4 vCPUs (AMD EPYC).", "Together these used 48 vCPU-minutes."]}}